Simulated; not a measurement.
{"molecule": "WCp", "what": "How (cyclopentadienyl)tungsten ionises, takes up an electron and breaks into ions, in the gas", "formula": "C5H5W", "ligands": {"Cp": "cyclopentadienyl"}, "about": "Each species is calculated as one molecule in vacuum, in its lowest form found. Molecules are chosen to fill series, and some have never been made.", "series": ["The ions of MCp, in the gas", "The ions of WX, in the gas", "The ions of WCpHₙ, in the gas", "The ions of WCp(CO)ₙ, in the gas", "Ions by the loss of Cp from MCp, in the gas", "Ions by the loss of X from WX, in the gas", "Ions by the loss of Cp from WCpHₙ, in the gas", "Ions by the loss of Cp from WCp(CO)ₙ, in the gas"], "method": {"program": "PySCF 2.15.1, with density fitting. Our own code converges most of its orbitals, by direct minimisation, moves the atoms, and does some of its sums in a faster order.", "structures": "Relaxed in ωB97X-D3(BJ) and def2-TZVP (def2-SVP on C and H past 12 atoms), with core potentials beyond Kr, and with diffuse s and p functions for an anion. Differences of its forces gave the harmonic vibrations. Hirshfeld's charges and spins rest on spherical, spin-restricted Hartree–Fock atoms in their ground configurations, with fractional fillings.", "search": "A neutral's shapes, conformers and spins were searched with the learned potential OrbMol-v2, and then with DFT. Each ion was relaxed in its likely spins, first in def2-SVP, from the neutral's structure, from forms that the potential proposed and, with up to 8 atoms, from stretched and bent ones. It's the lowest form that any start reached, even if its bonds changed. Other isomers weren't searched for, and may lie lower.", "energies": "Differences of single points on those structures, with all electrons and scalar relativity (X2C), in x2c-TZVPPall with diffuse s, p and d functions (on H, x2c-TZVPall with a diffuse s). Each electronic state is the lowest found in ωB97X-D3(BJ), and the other methods start from it. Open shells are unrestricted, and so is a singlet where that was found to lower it. The main method is ωB97M-V, whose VV10 term is added after convergence, and B2GP-PLYP is a double hybrid. Each species has the spin that is lowest in ωB97M-V, unless all three other functionals put another lower. PBE0, and r²SCAN more so, tend to spread a hole or an extra electron too widely, which makes such ions too stable. An anion counts only if it holds its electron, in ωB97M-V and at its own structure, since the energy of one that doesn't depends on the basis.", "CCSD(T)": "On BHandHLYP's determinant of the same state, in x2c-QZVPPall with diffuse s to f functions (on H, x2c-TZVPPall with diffuse s and p). The empty orbitals are cut to the natural ones with fillings over about 10⁻⁴, and MP2 adds the rest. The valence is correlated, with the outer core of groups 1 to 12 and the filled d shell of groups 13 and 14. It isn't extrapolated to a complete basis.", "shared_terms": "Every method's value includes the same spin–orbit shift, from two-component X2C with Boettger's screening, in a split-valence basis, with 30% exact and 70% non-collinear Slater exchange, whose spin part is scaled where a transition metal's spin would otherwise change. In tests that scaling itself lowered a state by up to 0.14 eV (2% of an ionisation energy), and which states had it isn't recorded. The shift can also miss much of a degenerate level's lowering, which matters most in small radicals of heavy metals. Adiabatic values and thresholds are for 0 K, with the same unscaled zero-point energies. Vertical ones have none. An affinity is positive where the anion lies below the neutral.", "neutrals_whose_search_was_refined_in_PBE0-D3(BJ)_in_dft": ["Cp"]}, "checks_against_measurements": ["On 24 measured vertical ionisation energies of transition metals' compounds (d⁰ and d¹⁰ halides and oxides, metallocenes and two carbonyls), ωB97M-V is off by a mean of 0.22 eV (2.3%), which passes the limit of 5% that was set beforehand, as do its trends. It had no case like this one, so this counts as unchecked.", "On 23 measured adiabatic ionisation energies of transition metals' compounds (small oxides, carbonyls, Cp compounds and three monofluorides), ωB97M-V is off by a mean of 0.22 eV (2.9%), which passes the limit of 5% that was set beforehand, as do its trends. It had no case like this one, so this counts as unchecked.", "On 36 measured adiabatic electron affinities of transition metals' compounds (mostly oxides and carbonyls, with only two halides), ωB97M-V is off by a mean of 0.20 eV (9.8%), which passes the limit of 12% that was set beforehand, as do its trends. Its mean signed error is -5.6%, and its largest is 0.82 eV. Its differences between related molecules are 32% off, and 71 of the 72 that are clearly not zero have the right sign. The other methods' mean errors are PBE0-D3(BJ) 9.5% on 36, r²SCAN-D4 10.7% on 36, B2GP-PLYP-D3(BJ) 18.5% on 36, CCSD(T) 4.9% on 30.", "On 14 measured vertical detachment energies (two thirds of them of metal halides' closed-shell anions), ωB97M-V is off by a mean of 0.13 eV (2.7%), but that is too few to judge. It gave no value for 1 more. Its mean signed error is -2.0%, and its largest is 0.22 eV. Its differences between related molecules are 17% off, and 5 of the 5 that are clearly not zero have the right sign. The other methods' mean errors are PBE0-D3(BJ) 11.1% on 14, r²SCAN-D4 15.0% on 14, B2GP-PLYP-D3(BJ) 5.4% on 14, CCSD(T) 1.2% on 14.", "On 16 measured thresholds of dissociative ionisation (of halomethanes, three hydrides and three carbonyls), ωB97M-V is off by a mean of 0.25 eV (2.1%), which passes the limit of 3% that was set beforehand, as do its trends. It had no case like this one, so this counts as unchecked.", "Vertical affinities and the other thresholds have no check of their own."], "check_of_the_search": "120 of these molecules, of up to 25 atoms, were drawn at random and calculated again from other starts, with twice the search. Of 63 main-group ones, 59 kept their ionisation energies and adiabatic affinity within 0.05 eV (about 0.5% of an ionisation energy), and in 1 a value changed by over 0.2 eV or only one search found the ion. Of 57 with a transition metal, 54 kept their ionisation energies and adiabatic affinity within 0.05 eV (about 0.5% of an ionisation energy), and in none a value changed by over 0.2 eV or only one search found the ion.", "check_in_a_second_code": "Psi4 1.11 repeated ωB97M-V's single points for 56 small molecules drawn at random, from its own first guess and with no search for the electronic state. Of 99 adiabatic ionisation energies and affinities, 88 agree within 0.02 eV (about 0.2% of an ionisation energy, or 1% of an affinity), and 9 differ by over 0.1 eV. In 8 of those Psi4's total energies are the higher, as they would be if it stopped in a higher state. The median difference is 0.3 meV. ", "doubts": ["Some of these results are doubtful; see the notes after them."], "ionisation": {"vertical_ionisation_energy": {"eV": {"ωB97M-V": 6.05, "PBE0-D3(BJ)": 6.18, "r²SCAN-D4": 6.24, "B2GP-PLYP-D3(BJ)": 6.1, "CCSD(T)": 6.19}, "agreement": "They agree on its sign, and span 0.19 eV (3% of ωB97M-V's).", "of_which_eV": {"spin–orbit": -0.08}}, "adiabatic_ionisation_energy": {"eV": {"ωB97M-V": 6.2, "PBE0-D3(BJ)": 6.23, "r²SCAN-D4": 6.22, "B2GP-PLYP-D3(BJ)": 6.3, "CCSD(T)": 6.32}, "agreement": "They agree on its sign, and span 0.12 eV (2% of ωB97M-V's).", "of_which_eV": {"zero-point": 0.05, "spin–orbit": 0.08}}, "the_ion's_relaxation_from_the_neutral's_structure_in_ωB97M-V_eV": -0.05, "the_orbital_that_is_emptied_in_ωB97M-V": {"percent_on": {"W 6s": 75, "W 5d": 8, "C 2p": 4, "beyond the free atoms' filled and partly filled shells": 10}, "rms_radius_Å": 1.9, "without_that_electron_it_is_a": "triplet"}}, "attachment": {"vertical_electron_affinity": {"eV": {"ωB97M-V": 0.75, "PBE0-D3(BJ)": 0.64, "r²SCAN-D4": 0.75, "B2GP-PLYP-D3(BJ)": 0.79, "CCSD(T)": 0.97}, "agreement": "They agree on its sign, and span 0.33 eV (44% of ωB97M-V's).", "of_which_eV": {"spin–orbit": 0.02}}, "adiabatic_electron_affinity": {"eV": {"ωB97M-V": 0.8, "PBE0-D3(BJ)": 0.68, "r²SCAN-D4": 0.79, "B2GP-PLYP-D3(BJ)": 0.71, "CCSD(T)": 1.02}, "agreement": "They agree on its sign, and span 0.34 eV (42% of ωB97M-V's).", "of_which_eV": {"zero-point": 0.03, "spin–orbit": 0.03}}, "anion's_vertical_detachment_energy": {"eV": {"ωB97M-V": 0.77, "PBE0-D3(BJ)": 0.66, "r²SCAN-D4": 0.77, "B2GP-PLYP-D3(BJ)": 0.69, "CCSD(T)": 0.99}, "agreement": "They agree on its sign, and span 0.33 eV (43% of ωB97M-V's).", "of_which_eV": {"spin–orbit": 0.02}}, "the_ion's_relaxation_from_the_neutral's_structure_in_ωB97M-V_eV": -0.01, "the_extra_electron's_orbital_in_the_relaxed_anion_in_ωB97M-V": {"percent_on": {"W 6s": 71, "W 5d": 14, "beyond the free atoms' filled and partly filled shells": 12}, "rms_radius_Å": 2.3, "without_that_electron_it_is_a": "quartet"}}, "breaking": {"a_threshold_is": "The least energy that an electron has to bring, for two parts at rest in their lowest forms. An ion can appear later than that, since no barrier or rate of breaking is calculated, and attachment happens only at the molecule's resonances, which aren't calculated either. A negative threshold means that the step gives out energy. To break a bond into neutrals or an ion pair, an electron usually has to excite the molecule first, which can take several eV more than the energy given. Only the breaks that are listed were calculated, and another, such as one within a ligand or the loss of H2 or HX, may need less.", "breaks": [{"parts": [{"species": "W", "name": "tungsten atom", "spins": {"W": "septet", "W⁺": "sextet", "W⁻": "sextet"}, "in_ωB97M-V_eV": {"adiabatic ionisation energy": 7.57, "adiabatic electron affinity": 1.06}}, {"species": "Cp", "name": "cyclopentadienyl radical", "spins": {"Cp": "doublet", "Cp⁺": "triplet", "Cp⁻": "singlet"}, "in_ωB97M-V_eV": {"adiabatic ionisation energy": 8.32, "adiabatic electron affinity": 1.78}}], "thresholds": [{"bond dissociation energy at 0 K": "WCp → W + Cp", "eV": {"ωB97M-V": 3.38, "PBE0-D3(BJ)": 3.31, "r²SCAN-D4": 3.18, "B2GP-PLYP-D3(BJ)": 3.79, "CCSD(T)": 3.43}, "agreement": "They agree on its sign, and span 0.61 eV (18% of ωB97M-V's).", "of_which_eV": {"zero-point": -0.11, "spin–orbit": 0.29}}, {"dissociative ionisation": "e⁻ + WCp → W⁺ + Cp + 2 e⁻", "eV": {"ωB97M-V": 10.95, "PBE0-D3(BJ)": 11.13, "r²SCAN-D4": 11.1, "B2GP-PLYP-D3(BJ)": 11.32, "CCSD(T)": 11.07}, "agreement": "They agree on its sign, and span 0.37 eV (3% of ωB97M-V's).", "of_which_eV": {"zero-point": -0.11, "spin–orbit": 0.0}, "dissociation_energy_of_WCp⁺_into_these_in_ωB97M-V_eV": 4.75}, {"dissociative ionisation": "e⁻ + WCp → W + Cp⁺ + 2 e⁻", "eV": {"ωB97M-V": 11.7, "PBE0-D3(BJ)": 11.56, "r²SCAN-D4": 11.38, "B2GP-PLYP-D3(BJ)": 11.97, "CCSD(T)": 11.83}, "agreement": "They agree on its sign, and span 0.59 eV (5% of ωB97M-V's).", "of_which_eV": {"zero-point": -0.03, "spin–orbit": 0.29}, "dissociation_energy_of_WCp⁺_into_these_in_ωB97M-V_eV": 5.5}, {"dissociative attachment": "e⁻ + WCp → W⁻ + Cp", "eV": {"ωB97M-V": 2.32, "PBE0-D3(BJ)": 2.55, "r²SCAN-D4": 2.48, "B2GP-PLYP-D3(BJ)": 2.78, "CCSD(T)": 2.33}, "agreement": "They agree on its sign, and span 0.46 eV (20% of ωB97M-V's).", "of_which_eV": {"zero-point": -0.11, "spin–orbit": 0.28}, "dissociation_energy_of_WCp⁻_into_these_in_ωB97M-V_eV": 3.11}, {"dissociative attachment": "e⁻ + WCp → W + Cp⁻", "eV": {"ωB97M-V": 1.6, "PBE0-D3(BJ)": 1.58, "r²SCAN-D4": 1.49, "B2GP-PLYP-D3(BJ)": 1.95, "CCSD(T)": 1.62}, "agreement": "They agree on its sign, and span 0.46 eV (29% of ωB97M-V's).", "of_which_eV": {"zero-point": -0.1, "spin–orbit": 0.29}, "dissociation_energy_of_WCp⁻_into_these_in_ωB97M-V_eV": 2.39}, {"ion pair": "e⁻ + WCp → W⁺ + Cp⁻ + e⁻", "eV": {"ωB97M-V": 9.17, "PBE0-D3(BJ)": 9.4, "r²SCAN-D4": 9.41, "B2GP-PLYP-D3(BJ)": 9.48, "CCSD(T)": 9.26}, "agreement": "They agree on its sign, and span 0.31 eV (3% of ωB97M-V's).", "of_which_eV": {"zero-point": -0.1, "spin–orbit": 0.0}}]}], "notes": ["In ωB97M-V the lowest dissociative ionisation here is e⁻ + WCp → W⁺ + Cp + 2 e⁻, at 10.95 eV. It's the lowest in the other methods too.", "In ωB97M-V the lowest dissociative attachment here is e⁻ + WCp → W + Cp⁻, at 1.60 eV. It's the lowest in the other methods too."]}, "structures": [{"species": "WCp", "spin": "quartet", "⟨S²⟩_in_ωB97M-V": 3.77, "spins_relaxed": ["doublet", "quartet", "sextet"], "electronic_energies_of_other_low_spins_over_this_one_eV": {"sextet": {"ωB97M-V": 0.01, "PBE0-D3(BJ)": 0.11, "r²SCAN-D4": 0.08, "B2GP-PLYP-D3(BJ)": 0.23}, "doublet": {"ωB97M-V": 0.18, "PBE0-D3(BJ)": 0.34, "r²SCAN-D4": 0.33, "B2GP-PLYP-D3(BJ)": 0.26, "note": "This is a mixture of spins (⟨S²⟩ is 1.64 in ωB97M-V), so the pure doublet's gap may differ much."}}, "starts_relaxed": {"by the learned potential": 78, "by DFT": 3}, "in_ωB97X-D3(BJ)": {"parts": [{"part": "W", "count": 1, "Hirshfeld_charge_e": 0.13, "Hirshfeld_spin": 2.71}, {"part": "Cp", "count": 1, "distances_Å": {"W–C": [2.144, 2.155, 2.247, 2.268, 2.331]}, "Hirshfeld_charge_e": -0.14, "Hirshfeld_spin": 0.28}], "zero_point_energy_eV": 2.245, "atoms_Å": "W 0.000 0.000 0.000; C -0.823 0.715 1.988; C -0.719 -0.688 2.108; C 0.622 -1.075 1.872; C 1.400 0.117 1.620; C 0.482 1.247 1.690; H -1.733 1.287 2.087; H -1.548 -1.366 2.254; H 0.998 -2.087 1.890; H 2.474 0.168 1.528; H 0.748 2.292 1.649"}}, {"species": "WCp⁺", "spin": "quintet", "⟨S²⟩_in_ωB97M-V": 6.02, "spins_relaxed": ["singlet", "triplet", "quintet"], "electronic_energies_of_other_low_spins_over_this_one_eV": {"triplet": {"ωB97M-V": 0.01, "PBE0-D3(BJ)": 0.09, "r²SCAN-D4": 0.17, "B2GP-PLYP-D3(BJ)": -0.04}, "singlet": {"ωB97M-V": 0.17, "PBE0-D3(BJ)": 0.28, "r²SCAN-D4": 0.33, "B2GP-PLYP-D3(BJ)": 0.13, "note": "This is a mixture of spins (⟨S²⟩ is 0.89 in ωB97M-V), so the pure singlet's gap may differ much."}}, "starts_relaxed": {"by the learned potential": 42, "by DFT": 6}, "in_ωB97X-D3(BJ)": {"parts": [{"part": "W", "count": 1, "Hirshfeld_charge_e": 0.61, "Hirshfeld_spin": 3.66}, {"part": "Cp", "count": 1, "distances_Å": {"W–C": [2.235, 2.279, 2.282, 2.39, 2.393]}, "Hirshfeld_charge_e": 0.39, "Hirshfeld_spin": 0.33}], "zero_point_energy_eV": 2.291, "atoms_Å": "W 0.000 0.000 0.000; C -0.842 0.786 2.095; C -0.747 -0.618 2.187; C 0.609 -0.988 1.964; C 1.365 0.205 1.758; C 0.455 1.302 1.814; H -1.748 1.370 2.175; H -1.568 -1.302 2.352; H 1.005 -1.994 1.964; H 2.429 0.265 1.580; H 0.712 2.344 1.680"}}, {"species": "WCp⁻", "spin": "triplet", "⟨S²⟩_in_ωB97M-V": 2.04, "spins_relaxed": ["singlet", "triplet", "quintet", "septet"], "electronic_energies_of_other_low_spins_over_this_one_eV": {"singlet": {"ωB97M-V": 0.17, "PBE0-D3(BJ)": 0.14, "r²SCAN-D4": 0.18, "B2GP-PLYP-D3(BJ)": -0.04, "note": "This is a mixture of spins (⟨S²⟩ is 1.01 in ωB97M-V), so the pure singlet's gap may differ much. It's probably about twice as large."}, "quintet": {"ωB97M-V": -0.01, "PBE0-D3(BJ)": 0.2, "r²SCAN-D4": 0.26, "B2GP-PLYP-D3(BJ)": 0.21}, "septet": {"ωB97M-V": 0.06, "PBE0-D3(BJ)": 0.04, "r²SCAN-D4": 0.04, "B2GP-PLYP-D3(BJ)": 0.23}}, "starts_relaxed": {"by the learned potential": 56, "by DFT": 8}, "in_ωB97X-D3(BJ)": {"parts": [{"part": "W", "count": 1, "Hirshfeld_charge_e": -0.42, "Hirshfeld_spin": 1.81}, {"part": "Cp", "count": 1, "distances_Å": {"W–C": [2.162, 2.191, 2.253, 2.307, 2.347]}, "Hirshfeld_charge_e": -0.57, "Hirshfeld_spin": 0.19}], "zero_point_energy_eV": 2.218, "atoms_Å": "W 0.000 0.000 0.000; C -1.926 -0.972 0.652; C -0.778 -1.833 0.843; C -0.244 -2.124 -0.479; C -1.078 -1.451 -1.434; C -2.092 -0.763 -0.741; H -2.562 -0.573 1.427; H -0.469 -2.284 1.773; H 0.561 -2.804 -0.712; H -0.924 -1.425 -2.503; H -2.811 -0.094 -1.192"}}], "notes_on_the_results": {"doubts": ["CCSD(T) is unsure, since its triples move it by 0.62 eV for e⁻ + WCp → W⁺ + Cp + 2 e⁻ (and over 0.6 eV for 1 more threshold).", "The sextet of WCp lies too close to its quartet to be sure of its spin.", "WCp keeps 1 imaginary mode, of up to 73i cm⁻¹, which pushing the atoms that way didn't remove.", "The methods disagree on the spin of WCp⁺: the triplet is lower in B2GP-PLYP-D3(BJ), by up to 0.04 eV. The relaxed WCp⁺ is taken as the quintet in every method.", "The methods disagree on the spin of WCp⁻: the singlet is lower in B2GP-PLYP-D3(BJ), by up to 0.04 eV. The relaxed WCp⁻ is taken as the triplet in every method.", "The quintet of WCp⁻ lies too close to its triplet to be sure of its spin.", "The septet of WCp⁻ lies too close to its triplet to be sure of its spin.", "In the reference determinant of B2GP-PLYP-D3(BJ), WCp⁻ is a mixture of spins (⟨S²⟩ is 2.57, against 2.00 for a pure triplet), which makes B2GP-PLYP-D3(BJ) less sure.", "The quintet of W lies too close to its septet to be sure of its spin.", "With the spin–orbit shift, which the relaxation lacks, the relaxed WCp⁺ is 0.10 eV higher than at the neutral's structure, so it may not be the lowest form.", "In B2GP-PLYP-D3(BJ) the vertical affinity is above the adiabatic one, by up to 0.11 eV in electronic energy, which a method's own lowest structures and states couldn't give. These are single points on ωB97X-D3(BJ)'s, so at least one of the two values is poor there."]}, "run_times": ["search over shapes, conformers and spins, with the learned potential OrbMol-v2 (11 atoms): 56 s on 4 vCPUs (AMD EPYC).", "ωB97X-D3(BJ) relaxations of a neutral species, with its vibrations, and its single points in four functionals and with spin–orbit coupling, and its ions at that structure, its Hartree–Fock orbitals and its dipole in small fields, in PySCF (11 atoms): 2,002 s on 8 vCPUs (Intel Xeon).", "CCSD(T) in a quadruple-zeta basis, in PySCF, 6 runs (11 atoms): 931 to 7,100 s each on 16 vCPUs (AMD EPYC, Intel Xeon).", "search over the ions' shapes, conformers and spins, with the learned potential OrbMol-v2, 2 runs (10 to 11 atoms): 28 to 62 s each on 4 vCPUs (AMD EPYC).", "ωB97X-D3(BJ) relaxations of a cation, with its vibrations, and its single points in four functionals and with spin–orbit coupling, in PySCF (11 atoms): 1,212 s on 8 vCPUs (AMD EPYC).", "ωB97X-D3(BJ) relaxations of an anion, with its vibrations, and its single points in four functionals and with spin–orbit coupling, in PySCF (11 atoms): 3,289 s on 8 vCPUs (AMD EPYC).", "ωB97X-D3(BJ) relaxations of a neutral species, with its vibrations, and its single points in four functionals and with spin–orbit coupling, and its ions at that structure, its Hartree–Fock orbitals and its dipole in small fields, in PySCF, 2 runs (1 to 10 atoms): 130 to 519 s each on 4 vCPUs (AMD EPYC).", "CCSD(T) in a quadruple-zeta basis, in PySCF, 3 runs (1 atoms): 53 to 64 s each on 4 vCPUs (AMD EPYC).", "ωB97X-D3(BJ) relaxations of a cation, with its vibrations, and its single points in four functionals and with spin–orbit coupling, in PySCF, 2 runs (1 to 10 atoms): 51 to 537 s each on 4 vCPUs (AMD EPYC, Intel Xeon).", "ωB97X-D3(BJ) relaxations of an anion, with its vibrations, and its single points in four functionals and with spin–orbit coupling, in PySCF, 2 runs (1 to 10 atoms): 90 to 441 s each on 4 vCPUs (AMD EPYC).", "CCSD(T) in a quadruple-zeta basis, in PySCF, 3 runs (10 atoms): 145 to 487 s each on 8 vCPUs (AMD EPYC, Intel Xeon)."]}